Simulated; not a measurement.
{"formula": "CuPS3", "space_group": "P4_2/mnm", "property": "pair of antisites", "of": {"defect": "P and S on each other's sites", "charge": 0}, "method": {"name": "r²SCAN supercell, relaxed in a fixed cell", "program": "dft", "known_error": "It wasn't checked against measurement; in our tests larger cells changed it by up to 0.52 eV, and may change it by more where the two atoms aren't neighbours or leave their sites."}, "notes": ["Two nearby atoms of unlike elements, from among P and S, were exchanged in a supercell of 80 atoms that repeats every 10.6 Å, and all atoms were relaxed in the fixed cell.", "Only the neutral defect was calculated, though in a crystal with a gap a charged one may cost less.", "An element's sites are numbered in the order in which the structure lists them.", "The remaining notes are on the crystal's structure and ground state.", "r²SCAN puts Cu's and Ag's filled d levels too high, so such a compound's gap is typically 0.6 to 1.1 eV too narrow, and can close."], "structure": {"cell": {"a": 5.318, "c": 14.903}, "sites": [["Cu", "4d", 0, 0.5, 0.25], ["P", "4e", 0, 0, 0.0957], ["S", "4f", 0.2089, 0.2089, 0], ["S", "8j", 0.2671, 0.2671, 0.3366]], "relaxed_in": "r²SCAN", "starting_structure": "a calculated one from the Materials Project"}, "values": {"energy_to_exchange_two_nearby_atoms_eV": 3.39}, "ground_state": {"method": "r²SCAN", "program": "dft", "energy_above_hull_meV_per_atom": 0, "magnetic_order": "none"}, "notes_on_the_results": {"notes": ["The cheapest pair is P–S2 (2.02 Å), whose exchange takes 3.39 eV.", "The mean distance to the atoms that were nearest to each site goes from 2.07 to 2.26 Å with S on P's site (3 S and 1 P, which end at 2.01 to 2.87 Å) and from 2.02 to 2.01 Å with P on S2's site (1 S). Those atoms are each site's nearest before the swap, and needn't be so afterwards.", "The crystal's gap in r²SCAN is 1.41 eV, and the swap leaves 2.0 empty states in it, about 0.4 eV above the valence band.", "A learned potential (PET-OMat) gave DFT its first guesses. It also pushed the atoms around this pair to look for other minima, and the lowest that it reached in that way led DFT to the form that counts. Also relaxed: P–S1 (2.12 Å), 0.07 eV higher; P–S2 (2.02 Å) from its first guess, 0.19 eV higher."]}, "run_times": {"this_property": ["The learned potential PET-OMat, relaxations of a supercell with an antisite pair (80 atoms, 2 defect positions): 44 s on 16 vCPUs (Intel Xeon).", "r²SCAN relaxation in a fixed cell, 5 runs (80 atoms, 4 k-points): from 25 s (5 steps) to 67 s (spin-polarised, 7 steps) on 16 vCPUs (AMD EPYC), summing to 3.0 min.", "r²SCAN single point, 10 runs (80 atoms): from 19 s (4 k-points, spin-polarised) to 77 s (18 k-points, spin-polarised) on 16 vCPUs (AMD EPYC), summing to 6.0 min.", "r²SCAN single point, 2 runs (20 atoms): 8 s (16 k-points) and 18 s (72 k-points) on 4 vCPUs (AMD EPYC).", "Together these used 2.6 vCPU-hours.", "Its runs, timed or not, include those on the perfect crystal."]}}